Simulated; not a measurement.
{"formula": "La6In2Ga", "space_group": "P-62m", "property": "plasma frequency and Fermi velocity", "method": {"name": "r²SCAN", "program": "The DFT code and BoltzTraP2 26.3.1", "known_error": "In our tests on 28 metals, its plasma frequencies missed the measured ones by 13% in the median and were mostly too high, most of all in the magnets Fe and FeSn, at 1.7 and 2.6 times the measured."}, "notes": ["BoltzTraP2 interpolated the bands from 405 irreducible k-points. The sums over the Fermi surface are at 300 K, without spin–orbit coupling. The plasma frequency is Drude's, unscreened. All electrons are taken to have one mean free path λ, which isn't calculated. Correlations that make electrons heavier are left out.", "These are the figures of the magnetic order that is given, and can change much with that order.", "The remaining notes are on the crystal's structure and ground state.", "r²SCAN can give a metal moments that are too large, or that the real one lacks, and can choose the wrong order."], "caution": "The crystal's structure or ground state is in some doubt; see the notes after the results.", "structure": {"cell": {"a": 8.611, "c": 4.674}, "sites": [["La", "3f", 0.2507, 0, 0], ["La", "3g", 0.5936, 0, 0.5], ["In", "2c", "1/3", "2/3", 0], ["Ga", "1b", 0, 0, 0.5]], "relaxed_in": "r²SCAN", "starting_structure": "a calculated one from the Alexandria database"}, "values": {"plasma_frequency_eV": 1.91, "rms_fermi_velocity_1e5_m_per_s": 2.37, "resistivity_times_mean_free_path_1e-16_ohm_m2": 34.9, "lowest_plasma_frequency_eV": 1.54, "highest_plasma_frequency_eV": 2.49, "resistivity_times_mean_free_path_along_best_axis_1e-16_ohm_m2": 21.1, "resistivity_times_mean_free_path_along_worst_axis_1e-16_ohm_m2": 52.0, "spin_polarisation_of_current_percent": 68}, "ground_state": {"method": "r²SCAN", "program": "dft", "energy_above_hull_meV_per_atom": 8, "magnetic_order": "ferromagnetic", "kind_of_order_is_decided_in_this_method": false}, "notes_on_the_results": {"notes": ["The plasma frequency is 1.54 eV in the ab plane and 2.49 along c, with a root mean square of 1.91.", "The resistivity times λ is 52.0 × 10⁻¹⁶ Ω m² in the ab plane and 21.1 along c, with a harmonic mean of 34.9.", "The mean plasma frequency is 1.75 eV for the majority spin and 0.77 eV for the minority spin, which add in squares. In these sums the two spins have 0.75 and 0.07 states per eV and atom, with root-mean-square velocities of 2.28 and 3.17 × 10⁵ m/s. With one relaxation time, the current's spin polarisation is 68%, in favour of the majority spin.", "The remaining notes are on the crystal's structure and ground state.", "The crystal's relaxation moved far from the starting structure.", "The magnetic order is undecided, since a rougher run with opposed spins, which are slight within the atomic spheres, ended near or below parallel spins and wasn't followed up."]}, "run_times": {"this_property": ["r²SCAN single point with band energies, 7 runs (9 atoms, 432 k-points, spin-polarised): from 39 s (bands at 42 k-points) to 93 s (bands at 320 k-points) on 16 vCPUs (AMD EPYC), summing to 8.3 min.", "BoltzTraP2, band interpolation and Boltzmann transport, 4 runs (9 atoms): from 4 s (17 bands, 42 irreducible k-points) to 6 s (18 bands, 405 irreducible k-points) on 4 vCPUs (AMD EPYC), summing to 19 s.", "Together these used 2.2 vCPU-hours."]}}